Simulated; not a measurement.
{"formula": "Bi2MgS4", "space_group": "C2/m", "property": "infrared spectrum", "method": {"name": "r²SCAN, from the harmonic vibrations at Γ and the Born charges", "program": "dft", "known_error": "In our tests of r²SCAN on 200 measured infrared and Raman lines of 41 crystals, half of the frequencies were within 1.6% and nine in ten within 7%, soft ones worst, but no intensity was compared with a measurement."}, "notes": ["By symmetry, the optical modes are 12Ag + 6Bg, seen in Raman spectra alone; and 7Au + 14Bu, seen in infrared spectra alone.", "Only a few kinds of bond are examined in naming a mode's motion, so it may also stretch others.", "The lines are at their harmonic, transverse frequencies. Stability away from Γ wasn't calculated. Intensities are areas, averaged over directions and for a mole of the formula as it's written. A relative one has the largest as 100, and is null where symmetry forbids the line. Brackets give the direction of the field that is absorbed. Only the main shares of the kinetic energy are given.", "The values leave out spin–orbit coupling.", "The remaining notes are on the crystal's structure and ground state.", "Without spin–orbit coupling, the gap in r²SCAN of a compound of Pb, Bi or Po can be far wider than the real one, as it is in PbTe and Bi₂Te₃.", "With spin–orbit coupling a gap in r²SCAN is usually too narrow, so it needn't be nearer the real one than the gap without."], "caution": "Some of these results are doubtful; see the notes after them.", "values": {"infrared_active_lines": 21, "strongest_line_cm-1": 96, "its_intensity_km_per_mol": 741, "total_intensity_km_per_mol": 4509, "highest_polar_longitudinal_frequency_cm-1": 347, "lines": [{"frequency_cm-1": 9, "symmetry": "Au (∥ b)", "relative_intensity": 2, "raman_active": false, "kinetic_energy": "Bi 75%, S 21%"}, {"frequency_cm-1": 33, "symmetry": "Bg", "relative_intensity": null, "raman_active": true, "kinetic_energy": "Bi 96%"}, {"frequency_cm-1": 35, "symmetry": "Bu (⊥ b)", "relative_intensity": 3, "raman_active": false, "kinetic_energy": "Bi 70%, S 24%"}, {"frequency_cm-1": 47, "symmetry": "Bg", "relative_intensity": null, "raman_active": true, "kinetic_energy": "Bi 97%"}, {"frequency_cm-1": 50, "symmetry": "Bu (⊥ b)", "relative_intensity": 2, "raman_active": false, "kinetic_energy": "Bi 82%, S 16%"}, {"frequency_cm-1": 55, "symmetry": "Ag", "relative_intensity": null, "raman_active": true, "kinetic_energy": "Bi 92%"}, {"frequency_cm-1": 74, "symmetry": "Ag", "relative_intensity": null, "raman_active": true, "kinetic_energy": "Bi 89%"}, {"frequency_cm-1": 81, "symmetry": "Ag", "relative_intensity": null, "raman_active": true, "kinetic_energy": "Bi 88%"}, {"frequency_cm-1": 90, "symmetry": "Ag", "relative_intensity": null, "raman_active": true, "kinetic_energy": "Bi 92%"}, {"frequency_cm-1": 96, "symmetry": "Au (∥ b)", "relative_intensity": 100, "raman_active": false, "kinetic_energy": "S 58%, Bi 24%, Mg 18%", "motion": "stretches Bi–S"}, {"frequency_cm-1": 98, "symmetry": "Au (∥ b)", "relative_intensity": 5, "raman_active": false, "kinetic_energy": "S 59%, Bi 24%, Mg 17%", "motion": "stretches Bi–S"}, {"frequency_cm-1": 108, "symmetry": "Bu (⊥ b)", "relative_intensity": 35, "raman_active": false, "kinetic_energy": "S 50%, Mg 25%, Bi 25%"}, {"frequency_cm-1": 120, "symmetry": "Bu (⊥ b)", "relative_intensity": 19, "raman_active": false, "kinetic_energy": "S 61%, Mg 31%"}, {"frequency_cm-1": 156, "symmetry": "Ag", "relative_intensity": null, "raman_active": true, "kinetic_energy": "S 96%"}, {"frequency_cm-1": 157, "symmetry": "Bg", "relative_intensity": null, "raman_active": true, "kinetic_energy": "S 100%", "motion": "stretches Bi–S"}, {"frequency_cm-1": 171, "symmetry": "Au (∥ b)", "relative_intensity": 88, "raman_active": false, "kinetic_energy": "Mg 68%, S 31%", "motion": "stretches Mg–S"}, {"frequency_cm-1": 182, "symmetry": "Bg", "relative_intensity": null, "raman_active": true, "kinetic_energy": "S 100%", "motion": "stretches Bi–S"}, {"frequency_cm-1": 183, "symmetry": "Bu (⊥ b)", "relative_intensity": 98, "raman_active": false, "kinetic_energy": "S 75%", "motion": "stretches Bi–S and Mg–S"}, {"frequency_cm-1": 185, "symmetry": "Ag", "relative_intensity": null, "raman_active": true, "kinetic_energy": "S 97%"}, {"frequency_cm-1": 189, "symmetry": "Au (∥ b)", "relative_intensity": 82, "raman_active": false, "kinetic_energy": "Mg 62%, S 38%", "motion": "stretches Mg–S"}, {"frequency_cm-1": 191, "symmetry": "Bu (⊥ b)", "relative_intensity": 0, "raman_active": false, "kinetic_energy": "S 70%", "motion": "stretches Bi–S and Mg–S"}, {"frequency_cm-1": 211, "symmetry": "Bu (⊥ b)", "relative_intensity": 32, "raman_active": false, "kinetic_energy": "Mg 69%, S 24%", "motion": "stretches Mg–S"}, {"frequency_cm-1": 216, "symmetry": "Bg", "relative_intensity": null, "raman_active": true, "kinetic_energy": "S 96%", "motion": "stretches Bi–S"}, {"frequency_cm-1": 217, "symmetry": "Bu (⊥ b)", "relative_intensity": 15, "raman_active": false, "kinetic_energy": "Mg 67%, S 30%", "motion": "stretches Mg–S"}, {"frequency_cm-1": 223, "symmetry": "Bg", "relative_intensity": null, "raman_active": true, "kinetic_energy": "S 97%", "motion": "stretches Bi–S"}, {"frequency_cm-1": 229, "symmetry": "Au (∥ b)", "relative_intensity": 1, "raman_active": false, "kinetic_energy": "S 91%", "motion": "stretches Bi–S and Mg–S"}, {"frequency_cm-1": 230, "symmetry": "Ag", "relative_intensity": null, "raman_active": true, "kinetic_energy": "S 96%", "motion": "stretches Bi–S"}, {"frequency_cm-1": 238, "symmetry": "Au (∥ b)", "relative_intensity": 0, "raman_active": false, "kinetic_energy": "S 80%, Mg 19%", "motion": "stretches Mg–S and Bi–S"}, {"frequency_cm-1": 242, "symmetry": "Bu (⊥ b)", "relative_intensity": 15, "raman_active": false, "kinetic_energy": "S 66%, Mg 32%", "motion": "stretches Mg–S and Bi–S"}, {"frequency_cm-1": 252, "symmetry": "Bu (⊥ b)", "relative_intensity": 48, "raman_active": false, "kinetic_energy": "S 79%, Mg 16%", "motion": "stretches Bi–S"}, {"frequency_cm-1": 253, "symmetry": "Ag", "relative_intensity": null, "raman_active": true, "kinetic_energy": "S 90%", "motion": "stretches Bi–S"}, {"frequency_cm-1": 261, "symmetry": "Ag", "relative_intensity": null, "raman_active": true, "kinetic_energy": "S 97%", "motion": "stretches Bi–S"}, {"frequency_cm-1": 265, "symmetry": "Ag", "relative_intensity": null, "raman_active": true, "kinetic_energy": "S 97%", "motion": "stretches Bi–S"}, {"frequency_cm-1": 267, "symmetry": "Bu (⊥ b)", "relative_intensity": 26, "raman_active": false, "kinetic_energy": "S 63%, Mg 31%"}, {"frequency_cm-1": 276, "symmetry": "Ag", "relative_intensity": null, "raman_active": true, "kinetic_energy": "S 94%", "motion": "stretches Bi–S"}, {"frequency_cm-1": 287, "symmetry": "Bu (⊥ b)", "relative_intensity": 21, "raman_active": false, "kinetic_energy": "S 74%, Mg 20%", "motion": "stretches Bi–S"}, {"frequency_cm-1": 292, "symmetry": "Ag", "relative_intensity": null, "raman_active": true, "kinetic_energy": "S 94%", "motion": "stretches Bi–S"}, {"frequency_cm-1": 304, "symmetry": "Bu (⊥ b)", "relative_intensity": 2, "raman_active": false, "kinetic_energy": "S 76%, Mg 17%", "motion": "stretches Bi–S"}, {"frequency_cm-1": 334, "symmetry": "Bu (⊥ b)", "relative_intensity": 11, "raman_active": false, "kinetic_energy": "Mg 51%, S 46%", "motion": "stretches Mg–S"}]}, "structure": {"cell": {"a": 12.774, "b": 3.919, "c": 15.033, "beta": 114.83}, "sites": [["Bi", "4i", 0.222, 0, 0.37], ["Bi", "4i", 0.3532, 0, 0.1367], ["Mg", "2a", 0, 0, 0], ["Mg", "2c", 0, 0, 0.5], ["S", "4i", 0.0099, 0, 0.1717], ["S", "4i", 0.1659, 0, 0.6766], ["S", "4i", 0.3441, 0, 0.9605], ["S", "4i", 0.3936, 0, 0.5476]], "relaxed_in": "r²SCAN", "starting_structure": "a calculated one from the Open Quantum Materials Database"}, "ground_state": {"method": "r²SCAN", "program": "dft", "energy_above_hull_meV_per_atom": 0, "magnetic_order": "none"}, "notes_on_the_results": {"notes": ["The second strongest line, at 183 cm⁻¹, is 98% as strong as the strongest, so a small error could make them change places.", "The Born charges, as means over directions and each element's atoms, are 4.33 for Bi, 2.54 for Mg and −2.80 for S. A line's dipole needn't follow from the mean Born charges, since their principal values run from 3.15 to 5.75 for Bi, from 1.36 to 3.58 for Mg and from −4.14 to −1.35 for S.", "The polar mode at 9 cm⁻¹ is so soft that a small error in the forces would move it far.", "The lowest vibration at Γ, at 9 cm⁻¹, is too near zero to tell whether the crystal would distort."]}, "run_times": {"this_property": ["r²SCAN DFPT Γ-point phonons, permittivity and Born charges with their ground state (14 atoms, 54 k-points, further k-points of its own for the field's response): 65 s on 16 vCPUs (AMD EPYC).", "r²SCAN DFPT Γ-point phonons with their ground state (14 atoms, 225 k-points): 88 s on 16 vCPUs (AMD EPYC).", "Together these used 41 vCPU-minutes."]}}